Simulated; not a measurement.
{"formula": "Cu2CdSnSe3S", "space_group": "Cm", "property": "surface energy and work function", "of": {"face": "(1 1 0)", "terminations": ["half a plane of Cd, with Se at 0.54 Å beneath it as cut", "half a plane of Cd, with Se at 0.64 Å beneath it as cut"]}, "method": {"name": "r²SCAN on a slab", "program": "dft", "known_error": "In our r²SCAN tests, work functions were 0.2 eV too low on average and up to 0.7 (37 faces of 16 crystals), and five elements' mean surface energies within 21% of measurement; compounds' are untested."}, "notes": ["The surface stress is rough: in our test on one face of a metal, it went from 0.8 to 1.9 N/m with the mesh and the thickness.", "The cut leaves half of one plane on each side, and a face that ends in a whole plane can have very different values.", "The cut breaks 5.4 Cu–Se (2.43 to 2.45 Å), 4.1 Cd–Se (2.65 to 2.66 Å) and 1.4 Cd–S (2.56 Å) bonds per nm², for the two new faces together.", "The slab's two sides differ, so its energy and stress are their means, and any pair of numbers is in the order of the terminations.", "The slab is bare and stoichiometric. A learned potential (PET-OMat) chose its cut and starting positions, from which r²SCAN relaxed it, with its middle held. A reconstruction may have been missed, and no other thickness was tried.", "The values leave out spin–orbit coupling.", "The remaining notes are on the crystal's structure and ground state.", "r²SCAN puts Cu's and Ag's filled d levels too high, so such a compound's gap is typically 0.6 to 1.1 eV too narrow, and can close."], "caution": "Some of these results are doubtful; see the notes after them.", "values": {"mean_surface_energy_J_per_m2": 0.5, "work_function_eV": null, "mean_tensile_surface_stress_averaged_over_directions_N_per_m": -0.1, "outer_atoms_move_out_from_slab_middle_A": [{"Cd": -1.09}, {"Cd": -1.36}]}, "structure": {"cell": {"a": 8.172, "b": 8.185, "c": 6.962, "beta": 125.59}, "sites": [["Cu", "4b", 0, 0.2357, 0], ["Cd", "2a", 0.4854, 0, 0.4789], ["Sn", "2a", 0.9977, 0, 0.4849], ["Se", "2a", 0.6104, 0, 0.2018], ["Se", "4b", 0.1355, 0.2452, 0.7686], ["S", "2a", 0.0995, 0, 0.2129]], "relaxed_in": "r²SCAN", "starting_structure": "a calculated one from the Open Quantum Materials Database", "slab": {"atoms": 48, "thickness_A": 15.5, "surface_cell": {"a": 6.96, "b": 10.77, "gamma": 101.8}}}, "ground_state": {"method": "r²SCAN", "program": "dft", "energy_above_hull_meV_per_atom": 13, "magnetic_order": "none"}, "notes_on_the_results": {"notes": ["The crystal has next to no gap, but the slab has one of 0.43 eV, and its Fermi level is taken at the middle of that. So its levels are unreliable, and aren't given as values.", "Relaxing moves Cd atoms by up to 1.4 Å, so the values are of a face that has rearranged, and may no longer end as it was cut.", "Another cut of this face gives 0.6 J/m², as the mean of its two sides."]}, "run_times": {"this_property": ["The learned potential PET-OMat, first guess at the structure, which DFT may not use (8 atoms): 10 s on 4 vCPUs (AMD EPYC).", "The learned potential PET-OMat, screening and relaxations of candidate slabs, 3 runs (at most 112 atoms): from 59 s (1 face) to 4.1 min (13 faces) on 16 vCPUs, summing to 6.1 min.", "r²SCAN relaxation in a fixed cell (24 atoms, 49 k-points, cell with vacuum, 4 steps): 2.1 min on 16 vCPUs (Intel Xeon).", "r²SCAN single point (24 atoms, 100 k-points, cell with vacuum): 7 s on one H100 GPU.", "r²SCAN single point (8 atoms, 1,200 k-points): 71 s on 4 vCPUs (AMD EPYC 9R45).", "r²SCAN single point with band energies (24 atoms, 100 k-points, bands at 38 k-points, cell with vacuum): 1.9 min on 16 vCPUs (AMD EPYC).", "r²SCAN relaxation in a fixed cell, 4 runs (cell with vacuum): from 76 s (24 atoms, 36 k-points, 7 steps) to 5.0 min (48 atoms, 24 k-points, 7 steps) on 16 vCPUs (AMD EPYC), summing to 12 min.", "r²SCAN single point, 6 runs: from 42 s (8 atoms, 1,024 k-points) to 3.4 min (48 atoms, 48 k-points, cell with vacuum) on 16 vCPUs (AMD EPYC), summing to 12 min.", "r²SCAN single point with band energies, 2 runs (cell with vacuum): 86 s (24 atoms, 64 k-points, bands at 20 k-points) and 4.1 min (48 atoms, 48 k-points, bands at 17 k-points) on 16 vCPUs (AMD EPYC).", "Together these used 11 vCPU-hours and 7 s of an H100.", "These runs were for 5 cuts of its faces together."]}}